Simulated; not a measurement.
{"formula": "Fe3Cm(BO3)4", "space_group": "R32", "property": "Bader charges", "method": {"name": "r²SCAN+U (U = 2.5 eV on Fe), with Bader's analysis of the density", "program": "our DFT code", "known_error": "In our tests on over 100 crystals, our DFT code's and VASP's mean charges of an element differed by 0.01 e in the median, and by about 0.3 e at most, in perchlorates, where our DFT code's match a calculation with all the electrons."}, "notes": ["A Bader charge is not an oxidation state: in a salt it's usually smaller, and in an alloy it also counts how the atoms share the space.", "Our own script averages the atoms' charges, and gives any maximum of the density on a bond between two like atoms of a non-metal or metalloid to those atoms.", "The values leave out spin–orbit coupling.", "The remaining notes are on the crystal's structure and ground state.", "Nearly all the compounds of Cm from which the hull is built are copies of like elements' compounds, so a missing competing phase is likelier than usual.", "In our tests on oxides, the gap in r²SCAN with a U missed measured ones by 0.5 eV on average, and was about as often too wide as too narrow.", "With spin–orbit coupling a gap in r²SCAN+U is usually too narrow, so it needn't be nearer the real one than the gap without.", "r²SCAN+U can choose the wrong magnetic order, or give one to a crystal that really has none."], "caution": "The crystal's structure or ground state is in some doubt; see the notes after the results.", "values": {"mean_charges_e": {"Fe": 2.02, "Cm": 2.23, "B": 2.42, "O": -1.5}, "mean_basin_volumes_Å3": {"Fe": 7.6, "Cm": 17.0, "B": 1.5, "O": 13.1}}, "structure": {"cell": {"a": 9.607, "c": 7.625}, "sites": [["Fe", "9d", 0.5493, 0, 0], ["Cm", "3a", 0, 0, 0], ["B", "3b", 0, 0, 0.5], ["B", "9e", 0.448, 0, 0.5], ["O", "9e", 0.5913, 0, 0.5], ["O", "9e", 0.8564, 0, 0.5], ["O", "18f", 0.0244, 0.2131, 0.1844]], "relaxed_in": "r²SCAN+U (U = 2.5 eV on Fe)", "starting_structure": "a guess, made by putting other elements into another crystal's structure, with its cell estimated from like compounds, by learned potentials and a fit to DFT's volumes"}, "ground_state": {"method": "r²SCAN+U", "program": "our DFT code", "energy_above_hull_meV_per_atom": 12, "magnetic_order": "antiferromagnetic"}, "notes_on_the_results": {"notes": ["The remaining notes are on the crystal's structure and ground state.", "The ground state's band edges weren't searched for again with spin–orbit coupling, so its gap with that may be too wide."]}, "run_times": {"this_property": ["Our DFT code, r²SCAN+U single point with Bader charges (40 atoms, 108 k-points, spin-polarised): 60 s on 16 vCPUs (Intel Xeon)."]}}